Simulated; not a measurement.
{"material": "amorphous La₂Hf₂O₇", "defect": "interstitial O", "method": "These results are calculated by density functional theory, in the hybrid HSE06 unless a key names another functional. The film is modelled by 6 periodic cells, with no surface, which were chosen from 8 for a low energy and a wide gap. First the learned potential PET-MAD-S 1.6 quenched them from the melt at about 80 K/ps, with springs to keep hot anions from pairing. r²SCAN then aged each by keeping whichever of over 100 local disturbances lowered it, and r²SCAN+rVV10 relaxed it to zero stress. Plain r²SCAN then relaxed its atoms once more. Each site is a random hollow of a cell. The film only relaxes about the defect, and isn't melted or annealed with it. The search can move the defect by a bond or more, and to another place at each charge. Our plane-wave PAW DFT code relaxed each charge at fixed volume and spin, first in r²SCAN (500 eV) from distorted starts and from the neighbouring charges' structures, and then in HSE06 (450 eV) from the best of those, at Γ. Spin–orbit coupling and zero-point motion are left out. Charged cells have Kumagai and Oba's correction, and vertical levels that of Gake et al., both in our own code, with the film's dielectric constants from perturbation theory in r²SCAN, at Γ in one to three of its cells.", "known_error": "In our tests, mostly on vacancies, H and main-group guests in oxides and nitrides, a site's thermodynamic level in HSE06 moved by 0.05 eV in VASP at the same structures (root mean square), by 0.2 in a cell four times as large, and by 0.2 with 60% more starts, which moved a mean of six sites by 0.1. Most hardly moved, and a few by 1 eV or more. Those starts moved HSE06's vertical levels by 0.4 eV, and formation energies in both HSE06 and r²SCAN by 0.2, apart from two sites in Si₃N₄. Where we compared them, HSE06's gaps of such cells lay from about 1.5 eV under measured ones (SiO₂ and AlN) to about 1 over (Nb₂O₅), so whether a level near an edge is in a real film's gap isn't settled.", "check_against_measurements": "In HSE06, eleven vertical levels in amorphous oxides were 0.9 eV from measured absorption, photoemission and detrapping energies (root mean square), which misses our bar of 0.6, though an absorption also has the attraction that these leave out. The error in a change was 1.2 eV, against 2.1 for predicting none. HSE06's thermodynamic levels in two silicate glasses failed against redox potentials in melts: under 80% of pairs were in order, and changes were worse than predicting none. A melt compensates each charge and these cells don't, and the errors follow the defect's charge, by about 1 eV for each unit.", "definitions": "A level is the Fermi level at which two relaxed charges are equal in energy, whatever barrier lies between them. A vertical level keeps the atoms of its first charge, and has no attraction between electron and hole. Each method's edges are its own highest filled and lowest empty levels of the same cell with nothing added. They can be tail states, and they and the film's own traps can lie on the miscoordinated atoms that a fast quench leaves. U is the level at which a charge gains an electron less that at which it loses one. It is given only at sites where every carrier is on or beside the defect, so its mean needn't be the difference of the mean levels. A carrier counts as spread if under about half of it lies in a sphere of 15 atoms' volume. So small a cell can't hold a shallow, hydrogen-like state. A state with no unpaired electron is spin-restricted. Each method has its own state of each charge, which is the lowest that it found, except that one with a spread carrier has to be 0.7 eV lower to count, and one with a carrier trapped elsewhere 0.5 eV. Charges that weren't tried can be lower, as the film itself can trap further carriers. A bond is any contact within 0.45 Å of the covalent radii's sum that no third atom bridges at over 80°. Formation energies have the Fermi level at the method's own valence edge, and exchange atoms with O₂ molecules. They leave out what the glass itself gained, where undoing the defect shows a gain. An atom's spin or share is that in its Voronoi cell.", "charges_tried": ["+1", "0", "−1", "−2"], "site": "1 of 6", "place_angstrom": [4.89, 10.38, 4.49], "the_host_cells_atoms_by_number_of_bonds_in_r2scan": {"Hf": {"6": 19, "7": 1}, "La": {"5": 1, "6": 3, "7": 10, "8": 6}, "O": {"3": 19, "4": 50, "5": 1}}, "structure_before_relaxing_made_from_the_r2scan_host": {"lattice_angstrom": [[11.608, 0.095, 0.041], [0.098, 11.899, -0.053], [0.039, -0.054, 11.783]], "positions_angstrom": {"Hf1": [2.3, 10.76, 7.06], "Hf2": [0.79, 4.84, 4.9], "Hf3": [5.36, 8.16, 6.42], "Hf4": [9.33, 5.96, 0.59], "Hf5": [12.0, 3.34, 2.04], "Hf6": [7.18, 4.64, 6.72], "Hf7": [10.53, 9.94, 8.45], "Hf8": [11.01, 7.3, 10.28], "Hf9": [6.46, 11.43, 2.83], "Hf10": [2.31, 1.45, 9.1], "Hf11": [8.48, 4.21, 9.74], "Hf12": [7.86, 10.2, 6.38], "Hf13": [11.11, 9.93, 4.59], "Hf14": [5.86, 2.86, 3.51], "Hf15": [9.37, 4.67, 3.54], "Hf16": [5.29, 5.91, 8.94], "Hf17": [5.64, 5.4, 0.43], "Hf18": [10.75, 1.04, 11.01], "Hf19": [11.95, 11.83, 1.99], "Hf20": [5.27, 2.53, 9.49], "La21": [11.95, 7.47, 2.62], "La22": [5.07, 8.8, 0.74], "La23": [3.11, 9.66, 3.96], "La24": [3.27, 1.43, 1.13], "La25": [8.85, 1.22, 4.67], "La26": [11.21, 3.37, 7.79], "La27": [3.75, 5.93, 3.11], "La28": [5.24, 10.35, 9.31], "La29": [2.32, 4.95, -1.04], "La30": [9.91, 7.21, 6.02], "La31": [0.83, 1.23, 5.16], "La32": [8.38, 0.95, 8.76], "La33": [7.75, 7.97, 9.56], "La34": [5.32, 0.71, 6.45], "La35": [3.8, 4.11, 6.44], "La36": [8.78, 10.27, 12.15], "La37": [7.78, 2.22, 0.89], "La38": [1.71, 7.23, 7.32], "La39": [1.63, 10.26, 10.71], "La40": [7.38, 8.02, 3.5], "O41": [5.92, 3.92, 1.78], "O42": [-0.69, 1.63, 12.9], "O43": [8.58, 3.53, 7.79], "O44": [11.54, 5.56, 6.75], "O45": [3.67, 5.67, 0.75], "O46": [4.19, 15.46, 3.96], "O47": [1.38, 4.94, 2.91], "O48": [5.87, 10.18, 6.88], "O49": [4.84, 4.4, 10.46], "O50": [3.82, 1.71, 10.62], "O51": [5.62, 1.35, 1.9], "O52": [7.48, 5.73, 8.66], "O53": [8.1, 0.23, 2.09], "O54": [2.48, 5.85, 5.37], "O55": [5.7, 3.97, 8.1], "O56": [7.17, 2.68, 10.26], "O57": [1.06, -1.17, 5.42], "O58": [7.46, 10.51, 4.42], "O59": [8.72, 0.52, 11.18], "O60": [1.48, 3.27, 9.17], "O61": [9.97, 2.69, 9.98], "O62": [3.13, 11.29, 8.85], "O63": [11.04, 11.21, 0.35], "O64": [1.2, 12.61, 10.5], "O65": [1.77, 3.29, 0.6], "O66": [10.79, 6.0, 4.16], "O67": [0.92, 9.56, 8.04], "O68": [3.4, 5.74, 8.36], "O69": [8.04, 3.09, 3.33], "O70": [9.97, 9.96, 6.36], "O71": [3.36, 8.91, 6.64], "O72": [5.82, 6.83, 1.88], "O73": [8.41, 5.35, 5.27], "O74": [10.23, 4.37, 1.59], "O75": [0.47, -2.08, 2.81], "O76": [10.11, 7.82, 8.42], "O77": [3.9, 2.15, 7.91], "O78": [10.5, -0.09, 9.21], "O79": [8.98, 7.74, 11.55], "O80": [10.99, 9.3, 10.36], "O81": [1.21, 6.81, 9.69], "O82": [12.95, 1.63, 2.8], "O83": [5.53, 7.96, 8.49], "O84": [10.8, 11.91, 3.81], "O85": [3.54, 11.6, 5.65], "O86": [11.29, 6.77, 0.47], "O87": [1.33, 0.75, 7.48], "O88": [7.07, 9.62, 1.88], "O89": [7.77, 0.34, 6.58], "O90": [7.76, 4.86, -0.12], "O91": [0.42, 8.12, 5.25], "O92": [6.01, 0.71, 8.83], "O93": [3.73, 9.47, 10.88], "O94": [9.95, 5.5, 10.23], "O95": [1.49, 3.3, 5.99], "O96": [6.71, 9.75, -0.85], "O97": [11.01, 3.4, 4.01], "O98": [6.22, 1.01, 4.32], "O99": [8.61, 6.21, 2.43], "O100": [5.6, 6.07, 6.63], "O101": [8.39, 10.16, 8.48], "O102": [2.1, 11.41, 1.05], "O103": [6.24, 3.32, 5.58], "O104": [7.49, 8.18, 6.09], "O105": [-1.85, 8.52, 3.77], "O106": [2.62, 7.84, 2.62], "O107": [5.87, 6.81, 10.77], "O108": [10.42, 1.79, 6.3], "O109": [4.63, 10.61, 2.49], "O110": [5.01, 8.07, 4.44], "O111": [4.89, 10.38, 4.49]}}, "gap_in_hse06_ev": 5.25, "gap_in_r2scan_ev": 4.15, "levels": [{"charges": "+1/0", "above_valence_edge_in_hse06_ev": 0.71, "below_conduction_edge_in_hse06_ev": 4.53, "above_valence_edge_in_r2scan_ev": 0.06}, {"charges": "0/−1", "above_valence_edge_in_hse06_ev": 2.14, "below_conduction_edge_in_hse06_ev": 3.11, "above_valence_edge_in_r2scan_ev": 1.1}, {"charges": "−1/−2", "above_valence_edge_in_hse06_ev": 1.15, "below_conduction_edge_in_hse06_ev": 4.1, "above_valence_edge_in_r2scan_ev": 0.47}, {"charges": "0/−2", "above_valence_edge_in_hse06_ev": 1.64, "below_conduction_edge_in_hse06_ev": 3.6, "above_valence_edge_in_r2scan_ev": 0.79}], "vertical_levels": [{"from_charge": "+1", "to_charge": "0", "above_valence_edge_in_hse06_ev": 3.08, "below_conduction_edge_in_hse06_ev": 2.16}, {"from_charge": "−1", "to_charge": "−2", "above_valence_edge_in_hse06_ev": 3.03, "below_conduction_edge_in_hse06_ev": 2.21}], "u_by_charge_in_hse06_ev": {"0": 1.43, "−1": -0.99}, "states_in_hse06": [{"charge": "+1", "unpaired_electrons": 1, "carriers": "on or beside the defect", "lowest_of_the_charges_tried_at_fermi_levels": "below 0.71 eV", "formation_energy_in_hse06_ev": -0.47, "formation_energy_in_r2scan_ev": 0.04, "correction_included_in_hse06_ev": 0.11, "bonds_of_the_added_O": "O at 1.46, Hf at 2.19, La at 2.44, La at 2.60 Å", "O_atoms_that_moved_over_1.2_angstrom_and_may_have_moved_the_defect": 2, "new_bonds_between_anions": ["O109–O111 at 1.46 Å"], "atoms_with_most_spin": [{"atom": "O51", "spin": 0.62, "from_the_added_atom_angstrom": 3.7, "bonds": "Hf at 2.16, La at 2.52, La at 2.59 Å"}, {"atom": "O41", "spin": 0.34, "from_the_added_atom_angstrom": 5.8, "bonds": "Hf at 2.04, Hf at 2.06, La at 2.95, La at 3.02 Å"}], "other_minima": [{"uncorrected_energy_over_this_in_hse06_ev": 0.06, "unpaired_electrons": 1}, {"uncorrected_energy_over_this_in_hse06_ev": 1.31, "unpaired_electrons": 3}], "unpaired_electrons_tried_in_either_method": [1, 3], "starts": {"HSE06": 3, "r²SCAN": 26}, "largest_force_ev_per_angstrom": 0.015, "relaxed_positions_of_atoms_that_moved_over_0.15_angstrom": {"Hf9": [6.62, 11.31, 2.87], "La23": [2.97, 9.49, 4.11], "La37": [7.98, 2.31, 0.88], "O41": [5.94, 4.15, 1.96], "O46": [4.27, 15.61, 4.1], "O51": [5.61, 2.03, 1.68], "O98": [5.98, 0.98, 4.12], "O103": [6.36, 3.19, 5.65], "O109": [4.96, 11.35, 1.49], "O111": [4.61, 10.48, 2.6]}}, {"charge": "0", "unpaired_electrons": 0, "carriers": "on or beside the defect", "lowest_of_the_charges_tried_at_fermi_levels": "above 0.71 eV and below 1.64 eV", "formation_energy_in_hse06_ev": 0.25, "formation_energy_in_r2scan_ev": 0.1, "bonds_of_the_added_O": "O at 1.45, Hf at 2.23, La at 2.53, La at 2.58 Å", "O_atoms_that_moved_over_1.2_angstrom_and_may_have_moved_the_defect": 1, "new_bonds_between_anions": ["O110–O111 at 1.45 Å"], "other_minima": [{"uncorrected_energy_over_this_in_hse06_ev": 0.17, "unpaired_electrons": 0}], "unpaired_electrons_tried_in_either_method": [0, 2], "starts": {"HSE06": 3, "r²SCAN": 31}, "largest_force_ev_per_angstrom": 0.017, "relaxed_positions_of_atoms_that_moved_over_0.15_angstrom": {"La23": [2.94, 9.95, 3.61], "La27": [3.68, 5.82, 3.01], "O41": [5.81, 4.1, 1.9], "O58": [7.56, 10.62, 4.41], "O109": [4.63, 10.83, 2.28], "O110": [5.13, 7.35, 4.53], "O111": [5.14, 8.79, 4.3]}}, {"charge": "−1", "unpaired_electrons": 1, "carriers": "on or beside the defect", "formation_energy_in_hse06_ev": 2.38, "formation_energy_in_r2scan_ev": 1.2, "correction_included_in_hse06_ev": 0.03, "bonds_of_the_added_O": "Hf at 2.02, La at 2.26, La at 2.58 Å", "O_atoms_that_moved_over_1.2_angstrom_and_may_have_moved_the_defect": 4, "atoms_with_most_spin": [{"atom": "O41", "spin": 0.84, "from_the_added_atom_angstrom": 5.5, "bonds": "Hf at 2.17, La at 2.60, La at 2.73 Å"}, {"atom": "O72", "spin": 0.11, "from_the_added_atom_angstrom": 4.0, "bonds": "Hf at 2.04, La at 2.42, La at 2.50, La at 2.59 Å"}], "unpaired_electrons_tried_in_either_method": [1], "starts": {"HSE06": 1, "r²SCAN": 30}, "largest_force_ev_per_angstrom": 0.027, "relaxed_positions_of_atoms_that_moved_over_0.15_angstrom": {"Hf14": [5.93, 3.26, 3.69], "La25": [8.79, 1.16, 4.54], "La34": [5.36, 0.73, 6.28], "La37": [7.55, 2.03, 0.87], "O41": [6.23, 5.41, 3.85], "O46": [4.16, 15.52, 4.14], "O51": [5.68, 3.58, 1.66], "O58": [7.32, 10.63, 4.44], "O73": [8.59, 5.25, 5.41], "O98": [6.01, 1.22, 3.95], "O103": [6.34, 3.24, 5.73], "O109": [5.77, 12.61, 1.11], "O111": [4.58, 10.48, 2.54]}}, {"charge": "−2", "unpaired_electrons": 0, "lowest_of_the_charges_tried_at_fermi_levels": "above 1.64 eV", "formation_energy_in_hse06_ev": 3.53, "formation_energy_in_r2scan_ev": 1.67, "correction_included_in_hse06_ev": 0.11, "bonds_of_the_added_O": "Hf at 2.03, La at 2.25, La at 2.57 Å", "O_atoms_that_moved_over_1.2_angstrom_and_may_have_moved_the_defect": 4, "other_minima": [{"uncorrected_energy_over_this_in_hse06_ev": 0.25, "unpaired_electrons": 0}], "unpaired_electrons_tried_in_either_method": [0], "starts": {"HSE06": 3, "r²SCAN": 16}, "largest_force_ev_per_angstrom": 0.018, "relaxed_positions_of_atoms_that_moved_over_0.15_angstrom": {"Hf9": [6.35, 11.41, 2.7], "Hf14": [6.14, 3.35, 3.8], "Hf15": [9.24, 4.71, 3.72], "La25": [8.77, 1.12, 4.56], "La26": [11.02, 3.51, 7.67], "La34": [5.39, 0.72, 6.28], "La35": [3.69, 4.15, 6.55], "La37": [7.53, 2.05, 0.9], "O41": [7.1, 5.06, 4.39], "O43": [8.49, 3.43, 7.92], "O44": [11.67, 5.69, 6.79], "O46": [4.39, 15.76, 4.25], "O50": [3.72, 1.82, 10.53], "O51": [5.76, 3.68, 1.77], "O58": [7.29, 10.6, 4.44], "O69": [8.22, 2.97, 3.21], "O73": [9.11, 4.99, 5.84], "O98": [6.05, 1.24, 3.93], "O103": [6.52, 2.94, 5.84], "O109": [5.71, 12.64, 1.12], "O111": [4.57, 10.44, 2.55]}}]}